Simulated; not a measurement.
{"formula": "Ca6AuGa5", "space_group": "Cmmm", "property": "optical response and colour of a metal", "method": {"name": "r²SCAN", "program": "dft", "known_error": "In our tests on 21 metals, its reflectance near 633 nm missed the measured one by 4 percentage points in the median, but by 19 to 28 in copper, TiN and AuAl₂, and in an earlier test by 38 in VN."}, "notes": ["The spectrum is that of independent particles, without local fields or spin–orbit coupling. The free electrons' damping isn't calculated, but taken as 0.1 eV. The transitions between bands are smeared by 0.1 eV, and their lifetimes, which would smooth peaks and dips, are left out.", "A reflectance is a flat surface's at normal incidence, and the colour is that of its mirror reflection in daylight. They and ε are means over polarisations. The film is free-standing and has that mean ε, and the sunlight is AM1.5G. The sphere is far smaller than the wavelength, and a value for a range is a mean over photon energy.", "The lowest plasmon is taken as the first energy at which ε₁ rises through zero with an ε₂ under 2, or under 5 if that zero is sharp. The strongest peak of energy loss can lie far higher. Over 8 eV ε₁ often grazes zero, so the plasmon can be many eV wide, and another zero could have counted. Its energy hasn't been tested against measurement."], "structure": {"cell": {"a": 5.135, "b": 15.471, "c": 7.294}, "sites": [["Ca", "4k", 0, 0, 0.2463], ["Ca", "8n", 0, 0.3363, 0.2504], ["Au", "2b", 0.5, 0, 0], ["Ga", "2c", 0.5, 0, 0.5], ["Ga", "4i", 0, 0.1737, 0], ["Ga", "4j", 0, 0.169, 0.5]], "relaxed_in": "r²SCAN", "starting_structure": "a calculated one from the Alexandria database"}, "values": {"unscreened_plasma_energy_of_free_electrons_eV": 5.26, "polarisation_of_plasmon_and_onset": "none, as they are those of the mean ε", "lowest_plasmon_eV": 11.36, "interband_onset_eV": null, "reflectance_percent": {"450 nm": 53, "550 nm": 65, "633 nm": 68, "650 nm": 69}, "permittivity_at_633_nm": {"ε1": -11, "ε2": 11}, "interband_ε2": {"0.5 eV": 74, "0.75 eV": 29, "1 eV": 20, "1.25 eV": 16, "1.5 eV": 14, "2 eV": 10, "3 eV": 7.0, "5 eV": 4.3}, "plasmonic_quality_−ε1/ε2_at_633_nm": 0.97, "colour_CIELAB": {"L*": 84, "a*": 1, "b*": 10, "C*": 10}, "sunlight_absorbed_by_an_opaque_piece_percent": 29, "daylight_through_a_10_nm_film_percent": 40, "width_of_hyperbolic_range_eV": 0.0, "absorption_of_a_small_sphere_in_water_um2_per_um3": {"400 to 700 nm": 29, "700 to 1350 nm": 5.0}, "mean_interband_ε2_from_800_to_2500_nm": 25}, "ground_state": {"method": "r²SCAN", "program": "dft", "energy_above_hull_meV_per_atom": 56, "magnetic_order": "none"}, "notes_on_the_results": {"notes": ["The free electrons' plasma energy is 5.26 eV (5.3 along a, 5.2 along b and 5.2 along c). With the transitions between bands, the lowest plasmon lies at 11.36 eV, where the mean ε₁ rises through zero and ε₂, with the free electrons' part, is 0.33.", "The mean ε₂ of the transitions between bands is already over 1 at 0.3 eV, the lowest energy that is looked at, so no onset is given. A clear window, in which it stays under 1 just above the plasmon, is looked for only where the plasmon lies under 5 eV.", "The absorption of a small sphere of it in water has no strong, clear peak between 0.5 and 5 eV, but rises to 89 μm² per μm³ by 5 eV. The sphere's plasmon needs ε₁ near −3.5 and a small ε₂."]}, "run_times": {"this_property": ["r²SCAN single point with independent-particle optics (12 atoms, 192 k-points, 96-point k-mesh for the optics, 185 bands, k·p interpolation between the k-points): 2.0 min on 4 vCPUs (AMD EPYC)."]}}